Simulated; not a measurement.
{"material": "amorphous SiO₂/largely crystalline HfO₂ with an oxide layer of 75% Sn and 25% Ag", "family": "dipole layers between amorphous silica and largely crystalline hafnia", "design": {"dopant": "Sn", "codopant": "Ag", "share": 25}, "added_cations_1e14_per_cm2": {"Ag": 1.81, "Sn": 5.44}, "method": "Learned potentials made this structure. NEP89 quenched the two films, and PET-MAD relaxed them, and then, with every mass set to 25 u, melted the middle of the stack at 5000 K, held it at 3200 K for 4.5 ps, cooled it to 1400 K in 9 ps and then to 100 K, and relaxed it. r²SCAN at 500 eV (PAW, Γ point, dipole correction) then relaxed it for up to 12 steps, towards 0.12 eV/Å. Atoms tagged 0 stayed where the potentials put them, and those tagged 2 moved as one body. The undoped stacks' and crystalline oxides' values were calculated beforehand in the DFT code, with the same PAW files. A threshold shift is the vacuum step of a blank, which is the same stack with a layer of HfO₂, less this stack's.", "check_against_measurements": "This method missed its check: for six elements, differences between mean shifts were 0.32 V off, where 0.25 was allowed and predicting no change gives 0.44. That supports a large change's direction, and not its size. The other quantities are unchecked. No measured shift was compared for Ag. No measured shift was compared for Sn.", "limits": "There is no silicon channel, gate metal or fixed charge, and the layer was put at the interface by hand. The potentials have no explicit long-range electrostatics. PET-MAD's energies favour large dipoles more than r²SCAN's do, so it probably exaggerates differences between layers. The slab's free faces can set its gap. The melt's height is fixed by an assumed volume for each oxide, which the added thickness mostly repeats.", "note": "This is one small glass. Its step scatters from glass to glass by 0.6 to 1.2 V, depending on the layer, so only the mean of many is a prediction. A state's shares are as the DFT code divides it among the atoms, and another division would give other shares.", "zero_of_the_shifts": "The blank only adds HfO₂ to HfO₂, which should shift nothing, yet its vacuum step lies 0.26 ± 0.05 V from that of the stack with no layer, for an unknown cause. So the zero of these shifts is unsure by about that much, and those from the blank were mostly more negative than the measured ones. This layer's mean shift is negative from the blank and positive from the stack with no layer, so the calculation doesn't show which way it moves a threshold.", "threshold_shift_of_all_cells_V": {"mean": -0.268, "standard_error": 0.071, "cells": 116, "mean_from_the_stack_with_no_layer": 0.018}, "left_out_of_the_mean_because": "the gap was under 0.2 eV", "r2SCAN": {"vacuum_step_hafnia_less_silica_eV": 1.293, "slab_gap_eV": 0.09, "highest_filled_state_shares": {"O": 0.96, "Si": 0.0, "Hf": 0.04, "Ag": 0.0, "Sn": 0.0}, "lowest_empty_state_shares": {"O": 0.51, "Si": 0.01, "Hf": 0.02, "Ag": 0.21, "Sn": 0.25}, "threshold_shift_V": -2.708, "largest_force_left_eV_per_angstrom": 0.55, "dopants": {"Ag": {"effective_coordination_number": 3.31, "oxygen_bond_angstrom": 2.418, "share_of_its_oxygens_on_Si": 0.38, "share_of_its_oxygens_on_Hf": 0.38}, "Sn": {"effective_coordination_number": 4.88, "oxygen_bond_angstrom": 2.027, "share_of_its_oxygens_on_Si": 0.14, "share_of_its_oxygens_on_Hf": 0.73}}, "Si_O_Si_bridges": 46, "oxygens_on_one_Si": 4, "O_O_bonds": 0}, "structure_from_the_learned_potentials": {"cell_angstrom": [10.5, 10.5, 29.0], "elements": "O O O O O Si Si O Si Si Si O Si Si O O O Si O Si Si O O Si Si Si O O O O O Si O O O O O O O O Si O O O Si O O O O O O O O Si O O O Si Si O Si Si Si O Si O Si O O O O O Hf O O O Hf O Hf O O O O O O O Hf O O O Hf Hf O O O O Hf O O O O O O Hf Hf O Hf O Hf O O Hf O O Hf Hf O O Hf O Hf O Hf O Hf O Hf O O Hf O Hf O O Hf O O O O O O O Hf Hf O O O O O Ag O O Sn Sn O O Sn Sn O O Ag Sn Sn O O", "tags": "101011000000111100101101001100010011001110100001010111001011010010110110211222221212112212212221212111111112222111222112211211122212121221211211111111111111111111111", "positions_angstrom": [[9.992, 7.604, 10.623], [6.463, 9.793, 5.168], [8.391, 6.23, 12.049], [7.145, 3.904, 5.549], [6.241, 4.92, 12.481], [9.292, 0.849, 8.913], [5.062, 9.721, 6.006], [4.737, 3.018, 6.092], [2.286, 0.317, 6.086], [1.471, 7.931, 7.355], [6.609, 5.971, 8.442], [3.157, 4.156, 7.822], [2.048, 5.799, 11.601], [9.691, 6.083, 11.132], [1.274, 8.205, 8.922], [3.107, 5.198, 12.588], [5.326, 6.929, 8.067], [5.747, 4.28, 6.284], [2.091, 7.38, 11.661], [3.699, 2.698, 7.282], [0.388, 8.847, 10.098], [4.776, 3.572, 10.829], [3.79, 0.089, 5.45], [5.404, 3.571, 12.368], [8.681, 3.822, 6.117], [6.807, 9.943, 8.436], [9.891, 10.073, 9.704], [4.07, 8.855, 10.796], [4.597, 8.189, 5.897], [6.177, 4.528, 7.835], [0.676, 4.201, 8.461], [4.082, 2.314, 10.08], [8.748, 3.639, 7.737], [8.982, 10.395, 5.229], [0.474, 5.452, 11.883], [6.748, 5.85, 10.017], [1.889, 9.407, 6.798], [8.011, 6.479, 7.721], [9.735, 2.255, 9.668], [7.66, 0.761, 8.904], [2.152, 4.178, 9.084], [4.516, 2.015, 8.501], [4.462, 3.307, 13.675], [9.978, 0.842, 7.445], [9.97, 1.032, 5.83], [5.452, 10.163, 7.546], [8.366, 7.775, 5.406], [2.473, 2.759, 9.902], [2.732, 6.909, 7.103], [1.458, 9.638, 11.081], [0.962, 0.732, 5.222], [4.714, 0.692, 13.923], [4.217, 1.102, 11.163], [2.75, 8.82, 11.748], [9.45, 2.54, 5.47], [2.49, 1.681, 6.96], [6.054, 7.486, 11.87], [7.912, 9.303, 5.747], [5.663, 8.83, 11.086], [6.487, 9.004, 9.697], [9.066, 6.73, 6.461], [6.846, 6.114, 11.611], [4.341, 6.862, 6.757], [4.889, 5.607, 5.852], [5.318, 0.88, 12.433], [9.337, 5.275, 5.779], [9.716, 3.773, 9.007], [6.115, 10.042, 12.047], [0.046, 7.358, 6.791], [2.388, 5.411, 10.054], [9.299, 4.952, 10.009], [7.828, 9.237, 7.381], [9.636, 9.427, 22.292], [9.519, 9.844, 19.932], [4.124, 5.836, 20.228], [0.249, 0.678, 22.012], [6.967, 7.677, 23.382], [5.816, 2.427, 23.822], [4.376, 2.426, 22.302], [3.008, 9.419, 23.764], [6.052, 0.044, 19.185], [0.564, 5.928, 23.828], [6.464, 2.584, 16.167], [5.816, 5.931, 23.822], [6.284, 2.183, 12.371], [9.557, 2.34, 20.102], [6.968, 4.178, 23.388], [3.007, 5.922, 23.776], [2.241, 8.494, 16.06], [0.249, 4.176, 22.015], [9.633, 2.428, 22.294], [3.52, 7.625, 19.602], [2.971, 0.676, 21.817], [5.496, 4.176, 22.006], [3.008, 2.418, 23.781], [1.22, 3.603, 13.939], [9.635, 5.928, 22.291], [4.25, 2.559, 20.27], [0.564, 2.425, 23.832], [5.116, 8.23, 15.827], [6.859, 2.599, 19.428], [8.83, 3.439, 17.759], [4.491, 5.663, 15.265], [1.941, 1.867, 17.317], [6.226, 9.512, 17.427], [7.972, 0.602, 17.574], [9.168, 1.81, 16.308], [5.498, 7.674, 21.996], [4.379, 5.924, 22.301], [2.974, 7.664, 21.816], [8.255, 2.431, 23.76], [5.124, 6.416, 16.905], [3.922, 1.974, 17.882], [9.327, 6.283, 15.043], [1.716, 7.673, 23.401], [1.714, 4.172, 23.408], [8.224, 4.177, 21.803], [10.307, 8.17, 17.243], [0.442, 9.655, 18.638], [8.224, 0.682, 21.803], [6.965, 0.678, 23.385], [9.767, 5.636, 20.12], [7.994, 0.997, 19.615], [8.255, 9.428, 23.752], [3.566, 4.14, 19.309], [0.155, 0.719, 17.417], [4.106, 0.746, 19.511], [2.972, 4.165, 21.824], [0.565, 9.425, 23.829], [4.381, 9.424, 22.294], [9.926, 0.729, 14.736], [1.716, 0.674, 23.403], [3.145, 3.226, 15.953], [0.252, 7.678, 22.007], [6.822, 3.643, 17.788], [5.816, 9.427, 23.815], [8.256, 5.931, 23.754], [8.892, 3.287, 14.962], [8.226, 7.675, 21.8], [4.037, 9.391, 20.263], [5.024, 4.537, 18.022], [5.494, 0.678, 22.0], [10.181, 4.066, 19.164], [3.694, 9.444, 15.147], [3.07, 9.23, 13.24], [2.189, 0.337, 18.815], [1.561, 5.762, 15.363], [5.13, 7.991, 18.357], [7.113, 5.69, 17.245], [1.126, 1.516, 11.39], [4.907, 0.151, 16.379], [3.183, 6.221, 17.861], [8.781, 6.78, 16.863], [1.475, 6.917, 17.076], [2.426, 0.791, 15.487], [10.408, 5.526, 17.428], [10.362, 4.565, 15.233], [1.118, 1.538, 14.004], [0.491, 2.909, 16.37], [1.677, 8.011, 18.952], [0.153, 9.232, 15.195], [3.021, 4.621, 14.492], [4.679, 2.012, 15.582], [7.667, 8.362, 16.902], [1.694, 3.55, 18.785]]}, "structure_after_r2SCAN": {"cell_angstrom": [10.5, 10.5, 29.0], "elements": "O O O O O Si Si O Si Si Si O Si Si O O O Si O Si Si O O Si Si Si O O O O O Si O O O O O O O O Si O O O Si O O O O O O O O Si O O O Si Si O Si Si Si O Si O Si O O O O O Hf O O O Hf O Hf O O O O O O O Hf O O O Hf Hf O O O O Hf O O O O O O Hf Hf O Hf O Hf O O Hf O O Hf Hf O O Hf O Hf O Hf O Hf O Hf O O Hf O Hf O O Hf O O O O O O O Hf Hf O O O O O Ag O O Sn Sn O O Sn Sn O O Ag Sn Sn O O", "tags": "101011000000111100101101001100010011001110100001010111001011010010110110211222221212112212212221212111111112222111222112211211122212121221211211111111111111111111111", "positions_angstrom": [[9.989, 7.673, 10.61], [6.463, 9.793, 5.168], [8.373, 6.348, 12.031], [7.145, 3.904, 5.549], [6.31, 4.912, 12.445], [9.273, 0.888, 8.907], [5.062, 9.721, 6.006], [4.737, 3.018, 6.092], [2.286, 0.317, 6.086], [1.471, 7.931, 7.355], [6.609, 5.971, 8.442], [3.157, 4.156, 7.822], [2.013, 5.899, 11.554], [9.671, 6.156, 11.118], [1.27, 8.254, 8.916], [3.078, 5.272, 12.504], [5.326, 6.929, 8.067], [5.747, 4.28, 6.284], [2.064, 7.485, 11.605], [3.699, 2.698, 7.282], [0.378, 8.915, 10.077], [4.94, 3.592, 10.67], [3.79, 0.089, 5.45], [5.521, 3.546, 12.221], [8.681, 3.822, 6.117], [6.807, 9.943, 8.436], [9.855, 10.108, 9.694], [4.057, 8.921, 10.678], [4.597, 8.189, 5.897], [6.177, 4.528, 7.835], [0.676, 4.201, 8.461], [4.11, 2.346, 10.072], [8.748, 3.639, 7.737], [8.982, 10.395, 5.229], [0.45, 5.556, 11.913], [6.778, 5.878, 10.009], [1.889, 9.407, 6.798], [8.011, 6.479, 7.721], [9.722, 2.281, 9.675], [7.641, 0.784, 8.878], [2.153, 4.209, 9.085], [4.516, 2.015, 8.501], [4.434, 3.199, 13.343], [9.978, 0.842, 7.445], [9.97, 1.032, 5.83], [5.452, 10.163, 7.546], [8.366, 7.775, 5.406], [2.507, 2.832, 9.953], [2.732, 6.909, 7.103], [1.455, 9.77, 11.034], [0.962, 0.732, 5.222], [4.84, 0.651, 13.98], [4.189, 1.177, 11.216], [2.757, 8.916, 11.652], [9.45, 2.54, 5.47], [2.49, 1.681, 6.96], [5.963, 7.488, 11.833], [7.912, 9.303, 5.747], [5.636, 8.855, 11.048], [6.512, 8.996, 9.691], [9.066, 6.73, 6.461], [6.833, 6.158, 11.598], [4.341, 6.862, 6.757], [4.889, 5.607, 5.852], [5.339, 0.925, 12.46], [9.337, 5.275, 5.779], [9.713, 3.795, 9.013], [6.068, 10.057, 12.014], [0.046, 7.358, 6.791], [2.314, 5.497, 10.002], [9.319, 4.99, 10.014], [7.828, 9.237, 7.381], [9.626, 9.206, 22.096], [9.504, 9.621, 19.681], [4.16, 5.632, 20.034], [0.239, 0.456, 21.817], [6.957, 7.455, 23.187], [5.806, 2.206, 23.626], [4.366, 2.204, 22.107], [2.998, 9.197, 23.569], [6.033, -0.163, 19.051], [0.554, 5.706, 23.632], [6.499, 2.359, 16.081], [5.806, 5.709, 23.626], [6.395, 2.152, 12.268], [9.544, 2.092, 19.905], [6.958, 3.956, 23.192], [2.997, 5.7, 23.58], [2.356, 8.033, 15.717], [0.239, 3.954, 21.82], [9.623, 2.206, 22.099], [3.442, 7.4, 19.474], [2.961, 0.454, 21.621], [5.486, 3.954, 21.81], [2.998, 2.196, 23.585], [1.255, 3.161, 13.398], [9.625, 5.706, 22.095], [4.251, 2.338, 20.058], [0.554, 2.203, 23.636], [5.282, 8.003, 15.659], [6.917, 2.377, 19.274], [8.885, 3.127, 17.501], [4.453, 5.408, 15.177], [1.865, 1.696, 17.313], [6.245, 9.239, 17.359], [7.894, 0.31, 17.33], [9.029, 1.534, 16.138], [5.488, 7.452, 21.801], [4.369, 5.702, 22.106], [2.964, 7.442, 21.621], [8.245, 2.21, 23.564], [5.121, 6.164, 16.797], [3.862, 1.826, 17.708], [9.285, 6.133, 14.877], [1.706, 7.451, 23.206], [1.704, 3.951, 23.212], [8.214, 3.956, 21.607], [10.367, 7.945, 16.926], [0.392, 9.428, 18.378], [8.214, 0.46, 21.607], [6.955, 0.456, 23.19], [9.714, 5.45, 19.862], [7.989, 0.733, 19.502], [8.245, 9.206, 23.557], [3.534, 3.961, 19.204], [0.057, 0.582, 17.26], [4.073, 0.502, 19.378], [2.962, 3.944, 21.628], [0.555, 9.204, 23.633], [4.371, 9.202, 22.098], [9.958, 0.404, 14.502], [1.706, 0.452, 23.208], [3.035, 2.842, 15.581], [0.242, 7.456, 21.812], [6.857, 3.462, 17.696], [5.806, 9.206, 23.62], [8.246, 5.71, 23.559], [8.884, 3.023, 14.682], [8.216, 7.454, 21.605], [3.99, 9.164, 20.065], [5.03, 4.278, 17.892], [5.484, 0.456, 21.805], [10.134, 3.826, 19.045], [3.769, 9.17, 15.054], [3.109, 9.352, 13.123], [2.132, 0.133, 18.637], [1.506, 5.36, 15.098], [5.03, 7.729, 18.185], [7.13, 5.442, 17.051], [1.189, 1.623, 11.578], [4.788, -0.151, 16.432], [3.113, 5.876, 17.73], [8.809, 6.538, 16.767], [1.491, 6.63, 16.854], [2.385, 0.391, 15.512], [10.406, 5.245, 17.19], [10.249, 4.368, 15.012], [1.134, 1.438, 14.388], [0.519, 2.605, 15.975], [1.67, 7.823, 18.667], [0.009, 8.704, 14.716], [3.077, 4.381, 14.258], [4.683, 1.74, 15.731], [7.734, 8.072, 17.125], [1.636, 3.322, 18.605]]}, "run_times": ["melt and quench of 2 cells with the learned potential PET-MAD, 64 runs (165 atoms): 2,189 to 5,012 s each on 4 vCPUs (AMD EPYC, Intel Xeon).", "r²SCAN relaxation, 127 runs (165 atoms): 136 to 1,533 s each on 16 vCPUs (AMD EPYC, Intel Xeon).", "HSE06 single point, 4 runs (165 atoms): 758 to 1,166 s each on 16 vCPUs (Intel Xeon)."]}